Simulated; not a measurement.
{"formula": "RhIr3ZnB3", "space_group": "Pmmm", "property": "Bader charges", "method": {"name": "r²SCAN, with Bader's analysis of the density", "program": "our DFT code", "known_error": "In our tests on over 100 crystals, our DFT code's and VASP's mean charges of an element differed by 0.01 e in the median, and by about 0.3 e at most, in perchlorates, where our DFT code's match a calculation with all the electrons."}, "notes": ["Sites are numbered by element in the order of the structure's list, and are given only where an element's atoms differ by 0.05 e or more.", "A Bader charge is not an oxidation state: in a salt it's usually smaller, and in an alloy it also counts how the atoms share the space.", "Our own script averages the atoms' charges, and gives any maximum of the density on a bond between two like atoms of a non-metal or metalloid to those atoms.", "Electrons between the atoms, as in an electride, count as an atom's unless the density has a maximum there.", "The values leave out spin–orbit coupling."], "structure": {"cell": {"a": 2.793, "b": 2.831, "c": 23.05}, "sites": [["Rh", "2q", 0, 0, 0.42], ["Ir", "2r", 0, 0.5, 0.3104], ["Ir", "2s", 0.5, 0, 0.0848], ["Ir", "2t", 0.5, 0.5, 0.1986], ["Zn", "1e", 0, 0.5, 0], ["Zn", "1h", 0.5, 0.5, 0.5], ["B", "2q", 0, 0, 0.2423], ["B", "2r", 0, 0.5, 0.1228], ["B", "2t", 0.5, 0.5, 0.3795]], "relaxed_in": "r²SCAN", "starting_structure": "a calculated one, made by putting other elements into a structure from the Materials Project or the Crystallography Open Database and relaxing it with the learned potential PET-OMat"}, "values": {"mean_charges_e": {"Rh": -0.32, "Ir": -0.33, "Zn": 0.54, "B": 0.26}, "charges_of_unlike_sites_e": {"Ir1": -0.24, "Ir2": -0.53, "Ir3": -0.23, "Zn1": 0.62, "Zn2": 0.46, "B1": 0.3, "B2": 0.26, "B3": 0.21}, "mean_basin_volumes_Å3": {"Rh": 14.6, "Ir": 15.6, "Zn": 11.2, "B": 6.2}}, "ground_state": {"method": "r²SCAN", "program": "our DFT code", "energy_above_hull_meV_per_atom": 11, "magnetic_order": "none"}, "run_times": {"this_property": ["Our DFT code, r²SCAN single point with Bader charges (16 atoms, 540 k-points): 16 s on 16 vCPUs (AMD EPYC)."]}}